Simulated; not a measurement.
{"what": "The passage of one Mg atom through monolayer 1H-WSe₂ with two neighbouring Se vacancies in the upper face.", "series": ["Metals through monolayer 1H-WSe₂ with two neighbouring Se vacancies in the upper face (the metal changes)", "Mg through openings in monolayer 1H-WSe₂ (the opening changes)"], "method": "Plane-wave PAW DFT in our DFT code, with a smooth cutoff about 450 eV, Gaussian smearing of 0.01 eV, a dipole correction and a search for lower electronic states at each minimum and top. Structures, and every value that names no other method, are from r²SCAN+rVV10 on Γ alone, at its own lattice constant. The values of HSE06+rVV10, rev-vdW-DF2, RPBE are single points at those structures, and not their own minima or saddles. HSE06's rVV10 has our DFT code's own fitted damping. RPBE has no dispersion. Each value under energies includes the change that r²SCAN+rVV10 gave on a Γ-centred 3×3 k-mesh. The periodic cell is neutral, with one guest, and the sheet free-standing, with no substrate, metal film or field. Energies are static, with no zero-point or thermal terms, and with collinear spin and no spin–orbit coupling.", "search": "The learned potential PET-MAD-S 1.6 proposed the structures: it dropped the atom on up to ten spots of each face (or of one, where they're alike) and put it at 16 random places in the sheet, all within 2.3 Å of the defect's middle, and relaxed 14 ways through, of which 2 had their minima relaxed in DFT. The minima and tops given here were then relaxed in r²SCAN+rVV10, with every atom free and the cell fixed, the tops by a climbing elastic band. The atom was also dropped into the widest channel in r²SCAN+rVV10 itself. The path is the lowest over all those hops, which may be joined through copies by symmetry. Hops that looked far lower than the highest weren't climbed. No path was tried on which the atom stays behind in place of one of the sheet's, so a lower route may exist. The landings and the path were chosen on the coarser k-mesh. In choosing the deepest minimum, one more within 0.15 eV of the lowest was also compared on the finer one.", "lab_check": "The barriers are unchecked, as we found no measured one for a metal's passage through a known opening. Against related measurements, mostly on supported sheets or bulk crystals, r²SCAN+rVV10 missed two of our marks. Taking a top under the free atom's energy plus 0.3 eV as passable, it gave 4 of 5 reported outcomes (3 of them inferred with DFT's help), but not the only one that was blocked, Au at bilayer silica. For K on graphene it gave a binding 46% (0.46 eV) stronger, and a height just over 7% lower, than those on graphite, against marks of 25% and 7%. It met our marks on 6 bond lengths in graphene's holes (1.2% off on average; 4 are EXAFS fits of N-doped carbon powders) and on adatoms' sites and magnetism (5 of 6 right, but not Co's site).", "known_errors": "The search can miss a lower path or minimum. A second one, with other random starts and twice the effort, moved 5 of 58 random cases' barriers by over 0.1 eV: one down by 0.4 eV (53%), and four up by 8 to 14%. Another learned potential led DFT to a barrier over 0.1 eV lower in 2 of 27 (by 4 to 5%), and to such a deeper minimum in 1 of 28 (by 7% of its binding). Cells about twice as large moved 10 barriers by 0.05 eV on average (1.5% of their mean, but 45% of the smallest), and their binding energies by up to 7%, though the cases that depend most on the k-mesh weren't among them. In 4 cases VASP, on the same structures, differed by up to 0.02 eV in the barrier (at most 8%) and up to 0.13 eV in the binding energy (29% of that one).", "definitions": "A minimum counts if the guest has pulled none of the sheet's atoms from its place and lies within 3.1 Å of the defect's axis, or else only where no other was found. A landing is the lowest such one that an atom dropped from that side relaxed into, which can lie within the sheet, or at which the proposed paths stopped at over 2.2 Å from the middle on that side, if the way from there has the same top. A barrier is the path's top over that landing, so it leaves out the energy to get away again afterwards. The binding energy is the free atom's and the empty sheet's, less that of the deepest minimum that counts, which needn't lie on the path. A height is over the sheet's middle plane, as that lies about the atom. The solid metal is hcp Mg.", "empty_sheet": {"cell": "W27Se52", "unstrained_lattice_constant_A": 3.299, "faces_are_alike": false, "widest_straight_channel_radius_to_the_nuclei_A": 1.67, "cell_moment_muB": {"r²SCAN+rVV10": 0.0, "HSE06+rVV10": 0.0, "rev-vdW-DF2": 0.0, "RPBE": 0.0}, "highest_filled_and_lowest_empty_level_from_the_upper_vacuum_eV": {"r²SCAN+rVV10": [-5.39, -4.25], "HSE06+rVV10": [-5.62, -4.1]}, "about": "This is the lowest form that was found from starts near the plain cut. One whose atoms have hopped to other sites could be lower.", "largest_move_as_the_opening_relaxed_A": 0.35}, "free_atom_moment_muB": {"r²SCAN+rVV10": 0.0, "HSE06+rVV10": 0.0, "rev-vdW-DF2": 0.0, "RPBE": 0.0}, "outcome": "In r²SCAN+rVV10 the cell's moment is 2 μB at the upper landing and 0 at the top, so the barrier assumes that the spin changes freely on the way.", "energies": {"barrier_from_above_eV": {"r²SCAN+rVV10": 3.58, "HSE06+rVV10": 3.77, "rev-vdW-DF2": 3.43, "RPBE": 3.6}, "barrier_from_below_eV": {"r²SCAN+rVV10": 2.5, "HSE06+rVV10": 2.45, "rev-vdW-DF2": 2.47, "RPBE": 2.62}, "binding_energy_eV": {"r²SCAN+rVV10": 1.59, "HSE06+rVV10": 1.71, "rev-vdW-DF2": 1.06, "RPBE": 0.73}, "top_over_the_free_atom_eV": {"r²SCAN+rVV10": 1.99, "HSE06+rVV10": 2.05, "rev-vdW-DF2": 2.37, "RPBE": 2.87}, "deepest_minimum_over_the_solid_metal_eV": {"r²SCAN+rVV10": 0.22}, "top_over_the_solid_metal_eV": {"r²SCAN+rVV10": 3.8}, "deepest_minimum_over_an_adatom_on_the_perfect_sheet_eV": {"r²SCAN+rVV10": -1.33, "HSE06+rVV10": -1.41, "rev-vdW-DF2": -0.81, "RPBE": -0.78}, "top_over_an_adatom_on_the_perfect_sheet_eV": {"r²SCAN+rVV10": 2.25, "HSE06+rVV10": 2.35, "rev-vdW-DF2": 2.63, "RPBE": 2.82}}, "agreement": {"barrier_from_above": "The 4 functionals span 0.34 eV (9% of r²SCAN+rVV10's value), and agree on the sign.", "binding_energy": "The 4 functionals span 0.98 eV (62% of r²SCAN+rVV10's value), and agree on the sign.", "top_over_the_free_atom": "The 4 functionals span 0.88 eV (44% of r²SCAN+rVV10's value), and agree on the sign."}, "rates": {"about": "log₁₀ of the passages a second of an atom at the upper landing, by Arrhenius's law with an assumed, and not calculated, attempt frequency of 10¹³ per second. It leaves out getting away on the far side, and the atom's leaving by easier ways.", "at_100_C": {"r²SCAN+rVV10": -35.4, "HSE06+rVV10": -37.9, "rev-vdW-DF2": -33.3, "RPBE": -35.6, "spread_in_decades": 4.6}, "at_400_C": {"r²SCAN+rVV10": -13.8, "HSE06+rVV10": -15.2, "rev-vdW-DF2": -12.7, "RPBE": -14.0, "spread_in_decades": 2.5}}, "landing_from_above": {"height_A": 2.03, "nearest_neighbours_A": {"W": [2.79, 2.79, 2.82]}, "guest_hirshfeld_moment_muB": 0.12, "guest_bader_charge_e": 1.51, "largest_move_of_a_sheet_atom_A": 0.16, "cell_moment_muB": {"r²SCAN+rVV10": 2.0, "HSE06+rVV10": 2.0, "rev-vdW-DF2": 2.0, "RPBE": 2.0}, "highest_filled_and_lowest_empty_level_from_the_upper_vacuum_eV": {"r²SCAN+rVV10": [-4.62, -4.01], "HSE06+rVV10": [-4.9, -3.87]}}, "landing_from_below": {"height_A": -3.51, "nearest_neighbours_A": {"Se": [2.68, 2.69, 2.69]}, "guest_hirshfeld_moment_muB": 0.68, "guest_bader_charge_e": 1.02, "largest_move_of_a_sheet_atom_A": 0.09, "cell_moment_muB": {"r²SCAN+rVV10": 0.0, "HSE06+rVV10": 0.0, "rev-vdW-DF2": 0.0, "RPBE": 0.0}, "highest_filled_and_lowest_empty_level_from_the_upper_vacuum_eV": {"r²SCAN+rVV10": [-4.71, -4.28], "HSE06+rVV10": [-4.93, -4.15]}}, "top_of_the_path": {"height_A": 0.13, "nearest_neighbours_A": {"Se": [2.54, 2.67, 2.67], "W": [2.55, 2.61, 2.87, 2.96]}, "guest_hirshfeld_moment_muB": 0.01, "guest_bader_charge_e": 1.54, "sheet_bonds_opened": ["Se–W from 2.49 to 4.45 Å", "Se–W from 2.51 to 3.37 Å"], "sheet_bonds_made": ["Se–W from 4.19 to 2.84 Å"], "largest_move_of_a_sheet_atom_A": 1.75, "cell_moment_muB": {"r²SCAN+rVV10": 0.0, "HSE06+rVV10": 0.0, "rev-vdW-DF2": 0.0, "RPBE": 0.0}, "highest_filled_and_lowest_empty_level_from_the_upper_vacuum_eV": {"r²SCAN+rVV10": [-5.09, -4.77], "HSE06+rVV10": [-5.33, -4.68]}, "energy_of_bending_the_sheet_alone_eV": 4.9}, "path": {"about": "From above to below, in r²SCAN+rVV10, without the finer mesh. Energies count from the landing from above, and the images' include the smearing's entropy.", "steps": [{"minimum_eV": 0.0, "height_A": 2.03, "nearest_neighbours_A": {"W": [2.79, 2.79, 2.82]}}, {"hop": "climbed", "top_eV": 3.55, "images_height_A": [2.03, 1.8, 1.59, 1.1, 0.5, 0.13, -0.33, -0.72, -0.85], "images_eV": [0.0, 0.51, 2.16, 2.56, 2.89, 3.55, 3.24, 3.14, 3.01], "images_cell_moment_muB": [2.0, 0.0, 2.0, 2.0, 0.0, 0.0, 0.0, 0.0, 0.0]}, {"minimum_eV": 3.01, "height_A": -0.85, "nearest_neighbours_A": {"Se": [2.38, 2.43, 2.63, 2.67], "W": [2.68, 2.84, 2.93, 3.17]}}, {"hop": "climbed", "top_eV": 3.28, "images_height_A": [-0.85, -0.75, -0.72, -0.88, -1.33, -1.99, -2.42, -3.03, -3.52], "images_eV": [3.01, 3.15, 3.09, 3.15, 3.26, 3.28, 2.67, 2.19, 1.14], "images_cell_moment_muB": [0.0, 0.0, 0.0, 2.0, 0.0, 0.0, 0.0, 0.0, 2.0], "its_dips_relaxed": [{"minimum_eV": 3.01, "height_A": -0.85, "nearest_neighbours_A": {"Se": [2.38, 2.43, 2.63, 2.67], "W": [2.68, 2.84, 2.93, 3.17]}}]}, {"minimum_eV": 1.14, "height_A": -3.52, "nearest_neighbours_A": {"Se": [2.68, 2.68, 2.68]}}, {"hop": "climbed", "top_eV": 2.68, "images_height_A": [-3.52, -3.58, -3.06, -2.92, -3.01, -2.38, -2.57, -3.03, -3.61], "images_eV": [1.14, 1.57, 2.49, 2.44, 2.35, 2.6, 2.68, 1.99, 1.2], "images_cell_moment_muB": [2.0, 2.0, 0.0, 0.0, 0.0, 0.0, 0.0, 2.0, 2.0], "its_dips_relaxed": [{"minimum_eV": 1.14, "height_A": -3.52, "nearest_neighbours_A": {"Se": [2.68, 2.68, 2.68]}}]}, {"minimum_eV": 1.2, "height_A": -3.61, "nearest_neighbours_A": {"Se": [2.7, 2.74, 2.75]}}, {"hop": "climbed", "top_eV": 1.27, "images_height_A": [-3.61, -3.7, -3.68, -3.58, -3.51], "images_eV": [1.2, 1.27, 1.24, 1.14, 1.08], "images_cell_moment_muB": [2.0, 2.0, 2.0, 0.0, 0.0]}, {"minimum_eV": 1.08, "height_A": -3.51, "nearest_neighbours_A": {"Se": [2.68, 2.69, 2.69]}}], "crosses_this_far_from_the_axis_A": 1.4, "higher_paths_tops_eV": [3.58]}, "structures": {"about": "Cartesian positions in Å, from r²SCAN+rVV10, of the guest and of 24 of the sheet's atoms about its way.", "cell": [[14.846, 8.572, 0.0], [-14.846, 8.572, 0.0], [0.0, 0.0, 17.0]], "empty": ["W 2.30 -0.55 -0.15", "Se 3.95 -1.41 1.60", "Se 4.11 -1.41 -1.70", "Se -3.97 1.44 1.63", "Se -4.11 1.45 -1.69", "W -0.72 -0.41 -0.25", "Se 0.80 -1.45 -1.93", "W -2.35 2.32 -0.11", "Se -0.86 1.42 -1.93", "Se -2.41 4.18 1.62", "Se -2.49 4.28 -1.70", "W 0.68 2.27 -0.15", "Se 2.18 1.26 1.59", "Se 2.45 1.41 -1.73", "W -0.82 5.20 -0.03", "Se 0.75 4.13 1.60", "Se 0.83 4.26 -1.70", "W -2.40 -3.26 -0.02", "Se -0.74 -4.16 1.63", "Se -0.80 -4.28 -1.69", "W 0.84 -3.19 -0.11", "W -4.03 -0.44 -0.02", "Se -2.20 -1.27 1.57", "Se -2.45 -1.41 -1.76"], "landing_from_above": ["Mg -0.82 1.22 1.88", "W 2.32 -0.54 -0.15", "Se 3.97 -1.42 1.59", "Se 4.12 -1.41 -1.70", "Se -4.02 1.43 1.66", "Se -4.14 1.42 -1.69", "W -0.69 -0.57 -0.25", "Se 0.86 -1.46 -1.98", "W -2.45 2.39 -0.10", "Se -0.84 1.41 -1.81", "Se -2.44 4.23 1.65", "Se -2.49 4.32 -1.71", "W 0.79 2.31 -0.13", "Se 2.27 1.26 1.63", "Se 2.50 1.40 -1.73", "W -0.83 5.21 -0.02", "Se 0.77 4.17 1.63", "Se 0.83 4.29 -1.70", "W -2.42 -3.28 -0.03", "Se -0.74 -4.17 1.61", "Se -0.81 -4.29 -1.70", "W 0.82 -3.20 -0.14", "W -4.04 -0.46 0.00", "Se -2.24 -1.33 1.62", "Se -2.48 -1.43 -1.77"], "landing_from_below": ["Mg 0.92 2.43 -3.63", "W 2.30 -0.64 -0.16", "Se 3.94 -1.44 1.61", "Se 4.13 -1.44 -1.71", "Se -3.95 1.47 1.61", "Se -4.14 1.45 -1.70", "W -0.63 -0.40 -0.28", "Se 0.81 -1.51 -1.97", "W -2.37 2.39 -0.15", "Se -0.93 1.41 -1.97", "Se -2.42 4.20 1.61", "Se -2.53 4.33 -1.73", "W 0.62 2.29 -0.18", "Se 2.12 1.23 1.54", "Se 2.47 1.38 -1.72", "W -0.85 5.22 -0.05", "Se 0.73 4.13 1.58", "Se 0.83 4.32 -1.71", "W -2.39 -3.28 -0.02", "Se -0.72 -4.16 1.62", "Se -0.81 -4.31 -1.69", "W 0.87 -3.23 -0.13", "W -4.02 -0.43 -0.02", "Se -2.14 -1.25 1.54", "Se -2.43 -1.42 -1.74"], "top_of_the_path": ["Mg -1.33 0.42 0.13", "W 2.40 -0.57 -0.02", "Se 4.01 -1.48 1.66", "Se 4.10 -1.43 -1.69", "Se -3.95 1.55 1.53", "Se -4.17 1.45 -1.75", "W 0.07 -1.61 0.76", "Se 0.77 -1.55 -1.62", "W -2.53 2.71 -0.28", "Se -0.92 1.74 -2.00", "Se -2.45 4.35 1.58", "Se -2.55 4.56 -1.87", "W 0.64 2.49 -0.16", "Se 2.17 1.38 1.60", "Se 2.37 1.41 -1.66", "W -0.85 5.30 -0.10", "Se 0.69 4.26 1.61", "Se 0.84 4.38 -1.76", "W -2.45 -3.34 0.05", "Se -0.70 -4.18 1.70", "Se -0.90 -4.35 -1.75", "W 0.97 -3.64 -0.24", "W -4.16 -0.45 0.00", "Se -2.40 -1.39 1.78", "Se -2.41 -1.38 -1.51"]}, "run_times": ["relaxation with r²SCAN+rVV10 in our DFT code (3 atoms): 8 s on 8 vCPUs (AMD EPYC).", "starting structures, relaxed by the learned potential PET-MAD-S 1.6 (79 atoms): 58 s on 4 vCPUs (AMD EPYC).", "r²SCAN+rVV10 relaxations in our DFT code, with searches for lower electronic states, 28 runs (79 to 80 atoms): 139 to 1,992 s each on 16 vCPUs (AMD EPYC, Intel Xeon).", "a search for resting places and paths, by the learned potential PET-MAD-S 1.6 (80 atoms): 1,153 s on 8 vCPUs (AMD EPYC).", "r²SCAN+rVV10 climbing elastic band in our DFT code, with a search for lower electronic states at its top, 5 runs (80 atoms): 956 to 5,185 s each on 16 vCPUs (AMD EPYC, Intel Xeon).", "single points in our DFT code, with searches for lower electronic states, by r²SCAN+rVV10, rev-vdW-DF2, RPBE, 6 runs (1 to 80 atoms): 26 to 1,776 s each on 16 vCPUs (AMD EPYC, AMD EPYC 9755, Intel Xeon).", "HSE06+rVV10 single point in our DFT code, started from r²SCAN+rVV10's, with searches for lower electronic states, 4 runs (1 to 80 atoms): 22 to 66 s each on one H100.", "single points in our DFT code, with searches for lower electronic states, by r²SCAN+rVV10 (79 atoms): 740 s on 16 vCPUs (Intel Xeon).", "HSE06+rVV10 single point in our DFT code, started from r²SCAN+rVV10's, with searches for lower electronic states (79 atoms): 45 s on one H200.", "r²SCAN+rVV10 relaxation of the solid metal in our DFT code (2 atoms): 8 s on 8 vCPUs (AMD EPYC)."]}